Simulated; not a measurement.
{"formula": "Sr2SnSbS5", "space_group": "Cmc2_1", "property": "plasma frequency and Fermi velocity", "method": {"name": "r²SCAN+rVV10", "program": "The DFT code and BoltzTraP2 26.3.1", "known_error": "In our tests on 28 metals, its plasma frequencies missed the measured ones by 13% in the median and were mostly too high, most of all in the magnets Fe and FeSn, at 1.7 and 2.6 times the measured."}, "notes": ["BoltzTraP2 interpolated the bands from 220 irreducible k-points. The sums over the Fermi surface are at 300 K, without spin–orbit coupling. The plasma frequency is Drude's, unscreened. All electrons are taken to have one mean free path λ, which isn't calculated. Correlations that make electrons heavier are left out."], "caution": "Some of these results are doubtful; see the notes after them.", "structure": {"cell": {"a": 4.349, "b": 17.538, "c": 11.864}, "sites": [["Sr", "4a", 0, 0.1127, 0], ["Sr", "4a", 0, 0.1275, 0.3783], ["Sn", "4a", 0, 0.4432, 0.2324], ["Sb", "4a", 0, 0.2199, 0.6599], ["S", "4a", 0, 0.0387, 0.6375], ["S", "4a", 0, 0.2832, 0.0212], ["S", "4a", 0, 0.3149, 0.327], ["S", "4a", 0, 0.3588, 0.6852], ["S", "4a", 0, 0.4946, 0.9155]], "relaxed_in": "r²SCAN+rVV10", "starting_structure": "a calculated one from the Alexandria database"}, "values": {"plasma_frequency_eV": 2.33, "rms_fermi_velocity_1e5_m_per_s": 5.01, "resistivity_times_mean_free_path_1e-16_ohm_m2": 55.7, "lowest_plasma_frequency_eV": 0.26, "highest_plasma_frequency_eV": 3.95, "resistivity_times_mean_free_path_along_best_axis_1e-16_ohm_m2": 20.3, "resistivity_times_mean_free_path_along_worst_axis_1e-16_ohm_m2": null}, "ground_state": {"method": "r²SCAN+rVV10", "program": "dft", "energy_above_hull_meV_per_atom": 92, "magnetic_order": "none"}, "notes_on_the_results": {"notes": ["The plasma frequency is 3.95 eV along a, 0.78 along c and 0.26 along b, with a root mean square of 2.33. On their own k-mesh, these sums have 0.21 states per eV and atom at the Fermi level.", "The resistivity times λ is 20.3 × 10⁻¹⁶ Ω m² along a, 244 along c and 1700 along b, with a harmonic mean of 55.7. A product of over 999 isn't given as a value, since it is only rough, and the k-mesh's noise can make it far too low.", "Its free electrons move almost only along one direction. Such a metal often opens a gap by a Peierls distortion, which needs a larger cell or less symmetry than the relaxation allows."]}, "run_times": {"this_property": ["r²SCAN+rVV10 single point with band energies, 5 runs (18 atoms, 120 k-points): from 24 s (bands at 48 k-points) to 63 s (bands at 320 k-points) on 16 vCPUs (AMD EPYC), summing to 3.5 min.", "BoltzTraP2, band interpolation and Boltzmann transport, 3 runs (18 atoms, 4 bands): from 2 s (48 irreducible k-points) to 3 s (96 irreducible k-points) on 4 vCPUs (AMD EPYC), summing to 7 s.", "Together these used 57 vCPU-minutes."]}}